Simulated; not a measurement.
{"formula": "Y2MgTe4", "space_group": "Fd-3m", "property": "lattice thermal conductivity", "of": {"temperature_K": 300}, "method": {"name": "the phonons' Boltzmann equation with three-phonon, four-phonon and isotope scattering, and wave-like tunnelling between branches, on forces from r²SCAN+rVV10", "program": "The DFT code, phono3py 4.13 and FourPhonon 1.3, with our own scripts for the force constants", "known_error": "In our test of r²SCAN near 300 K on 44 crystals that are bonded in three dimensions, it lay typically 13% above single crystals' measured values and 50% above polycrystals', and one in ten was off by a factor of 2."}, "notes": ["The crystal is taken as perfectly ordered, and any mixing of its elements on one kind of site, as in a solid solution, would usually lower the conductivity, and greatly if their masses differ widely.", "The conductivity is a mean over directions, for the perfect lattice as it is at 0 K, whether or not that survives to this temperature.", "The force constants were fitted to the forces in 44 randomly displaced supercells, with Born charges found by perturbation theory with r²SCAN.", "The strongest bonds set the cubic forces' share, which says little of a loosely held atom.", "The carriers' medians are weighted by the heat that each mode carries, and that of the free path needn't be the product of the other two. These medians follow whichever modes still carry the heat, so more scattering can raise them.", "Branches are counted from the lowest at each wavevector.", "The phonons' mesh has 729 wavevectors, and a listed mode's share of the heat is that of all its equivalent wavevectors together. The modes nearest Γ also stand for the longer waves that the mesh misses, so their shares, and those of the lowest frequencies, depend on the mesh.", "Tunnelling between branches is in the conductivity, and is left out of the shares of the heat and of the medians.", "Wavevectors q are in the reciprocal axes of the conventional cell.", "The values leave out spin–orbit coupling.", "The remaining notes are on the crystal's structure and ground state.", "Without spin–orbit coupling, a narrow gap in r²SCAN+rVV10 of a compound of Sb, Te, Hg or Tl can be too wide as well as too narrow.", "With spin–orbit coupling a gap in r²SCAN+rVV10 is usually too narrow, so it needn't be nearer the real one than the gap without."], "values": {"conductivity_W_per_m_K": 3.4, "isotopically_pure_conductivity_W_per_m_K": 3.5, "conductivity_in_100_nm_grains_W_per_m_K": 1.8, "frequency_below_which_heat_is_carried_in_100_nm_grains_cm-1": {"50%": 38, "90%": 128}, "percent_of_heat_by_the_lowest_three_branches_in_100_nm_grains": 52, "lattice_thermal_diffusivity_mm2_per_s": 3.0, "isochoric_heat_capacity_MJ_per_m3_K": 1.15, "heat_carriers": {"median_free_path_nm": 85, "median_speed_km_per_s": 1.6, "median_lifetime_ps": 42, "percent_of_heat_capacity_that_carries_half_the_heat": 0.79}, "frequency_below_which_heat_is_carried_cm-1": {"50%": 27, "90%": 76}, "percent_of_heat_by_frequency_cm-1": {"0 to 20": 33, "20 to 40": 39, "40 to 60": 10, "60 to 80": 9, "80 to 100": 2, "100 to 120": 1, "120 to 140": 2, "over 140": 5}, "percent_of_heat_by_branch": {"1": 22, "2": 29, "3": 21, "4": 2, "5": 1, "6": 5, "7 to 42": 21}, "modes_that_carry_the_most_heat": [{"branch": 3, "at": "q = (1/9, 1/9, 1/9)", "equivalent_wavevectors": 8, "frequency_cm-1": 19, "speed_km_per_s": 3.7, "lifetime_ps": 110, "percent_of_heat": 7.8}, {"branch": 3, "at": "q = (2/9, 0, 0)", "equivalent_wavevectors": 6, "frequency_cm-1": 20, "speed_km_per_s": 3.2, "lifetime_ps": 110, "percent_of_heat": 4.2}, {"branch": 1, "at": "q = (1/9, 1/9, 1/9)", "equivalent_wavevectors": 8, "frequency_cm-1": 8, "speed_km_per_s": 1.6, "lifetime_ps": 340, "percent_of_heat": 4.1}, {"branch": 2, "at": "q = (1/9, 1/9, 1/9)", "equivalent_wavevectors": 8, "frequency_cm-1": 8, "speed_km_per_s": 1.6, "lifetime_ps": 340, "percent_of_heat": 4.1}, {"branch": 3, "at": "q = (1/3, 1/9, 1/9)", "equivalent_wavevectors": 24, "frequency_cm-1": 34, "speed_km_per_s": 3.0, "lifetime_ps": 41, "percent_of_heat": 3.9}, {"branch": 3, "at": "q = (2/9, 2/9, 0)", "equivalent_wavevectors": 12, "frequency_cm-1": 30, "speed_km_per_s": 3.2, "lifetime_ps": 62, "percent_of_heat": 3.8}, {"branch": 1, "at": "q = (2/9, 0, 0)", "equivalent_wavevectors": 6, "frequency_cm-1": 11, "speed_km_per_s": 1.9, "lifetime_ps": 270, "percent_of_heat": 3.4}, {"branch": 2, "at": "q = (2/9, 0, 0)", "equivalent_wavevectors": 6, "frequency_cm-1": 11, "speed_km_per_s": 1.9, "lifetime_ps": 270, "percent_of_heat": 3.4}], "heat_capacity_weighted_anharmonic_linewidth_percent_of_frequency": 1.2, "cubic_forces_at_classical_thermal_displacements_percent_of_harmonic": 21, "four_phonon_percent_of_heat_carrying_phonons_scattering": 12, "tunnelling_percent_of_conductivity": 4}, "structure": {"origin_choice": 2, "cell": {"a": 12.484}, "sites": [["Y", "16c", 0, 0, 0], ["Mg", "8b", 0.375, 0.375, 0.375], ["Te", "32e", 0.246, 0.246, 0.246]], "relaxed_in": "r²SCAN+rVV10", "starting_structure": "a calculated one, made by putting other elements into a structure from the Materials Project or the Crystallography Open Database and relaxing it with the learned potential PET-OMat"}, "ground_state": {"method": "r²SCAN+rVV10", "program": "dft", "energy_above_hull_meV_per_atom": 12, "magnetic_order": "none"}, "notes_on_the_results": {"notes": ["The conductivity would be 15% higher without four-phonon scattering, and 1% lower in the relaxation-time approximation.", "Our own correction for the longest sound waves, which phono3py's mesh samples poorly, gives 13% of the conductivity.", "The grains' walls are taken to scatter every phonon. The conductivity in grains includes 0.11 W/(m K) of tunnelling, which was calculated again with the walls' scattering added to the modes' widths.", "Tunnelling isn't calculated again for the mean values without four-phonon scattering and with one isotope of each element, but is held at 0.13 W/(m K).", "By the fitted force constants, the lowest optical mode at Γ is 39 cm⁻¹, with 68% of its kinetic energy on Te and 32% on Y; and the lowest mode of the waves that double the cell, at L, is 27 cm⁻¹, moving the atoms mostly across the wavevector, with 72% of its kinetic energy on Te and 26% on Y. Under 40 cm⁻¹ the fit can be off by tens of cm⁻¹, and can hide a weak instability. A mode can be low because its atoms are heavy, so these shares needn't show which atom is held most loosely.", "A separate calculation of its harmonic spectrum, by frozen waves, found no imaginary mode at its own wavevectors."]}, "run_times": {"this_property": ["Drawing of randomly displaced supercells: 1 s on 4 vCPUs (AMD EPYC).", "r²SCAN+rVV10 single point, 48 runs: from 10 s (42 atoms, 4 k-points) to 44 s (70 atoms, 9 k-points) on 16 vCPUs (AMD EPYC), summing to 17 min.", "r²SCAN DFPT permittivity and Born charges with their ground state (14 atoms, 4×4×4 k-mesh, further k-points of its own for the field's response): 71 s on 4 vCPUs (Intel Xeon 6975P-C).", "phono3py and FourPhonon, phonon Boltzmann transport with three-phonon scattering and randomly sampled four-phonon processes, after a fit of force constants to given forces (14 atoms, 729 three-phonon q-points): 97 s on 16 vCPUs (AMD EPYC).", "Together these used 5.0 vCPU-hours."]}}